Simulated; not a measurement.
{"formula": "Y2Ru2Al", "space_group": "Immm", "property": "phonon spectrum", "method": {"name": "harmonic phonons by finite displacements in r²SCAN", "program": "The DFT code for the forces and phonopy 4.13 for the interpolation, with our own scripts for the force constants and sums", "known_error": "In our tests on crystals that r²SCAN makes metals without moments, the entropy at 298 K was typically 2% from the measured one and at worst 13% too low (13 crystals), the highest optical frequency at Γ, without any longitudinal shift, typically 4% and at worst 14% (14), and the zone's boundary wasn't tested."}, "notes": ["The force constants are from frozen waves at 12 distinct wavevectors, on a superlattice that is at least 14 Å across.", "The electrons are smeared by 0.15 eV, which weakens any anomaly that comes from the Fermi surface.", "The sums over the modes are given whether or not the crystal survives to each temperature, and leave out anharmonicity, thermal expansion and the electrons' part.", "The k-points can move a metal's low modes far: in our tests a denser mesh raised one by half in one metal, and made a large imaginary one real in another.", "An instability that the Fermi surface causes between the calculated wavevectors could be missed, as could a weak one to a uniform strain.", "The Debye temperature is that of a Debye spectrum with the same mean frequency, and can lie far from the usual one, which rests on the sound waves.", "The dispersion's lines are in the reciprocal axes of the conventional cell, and run from Γ up to the wave that doubles the primitive cell. A point with * is interpolated, which is least sure for the lowest branches, and can make a real mode imaginary.", "Wavevectors q are in the reciprocal axes of the conventional cell."], "caution": "The crystal's structure or ground state is in some doubt; see the notes after the results.", "values": {"has_imaginary_modes": false, "highest_frequency_cm-1": 322, "optical_frequencies_at_gamma_cm-1": [104, 109, 109, 132, 139, 141, 145, 146, 192, 249, 267, 321], "frequencies_at_zone_boundary_cm-1": {"q = (1/2, 0, 1/2)": [47, 82, 86, 98, 102, 120, 120, 124, 141, 142, 174, 181, 240, 252, 313], "q = (1/2, 1/2, 0)": [52, 77, 85, 97, 104, 110, 126, 139, 139, 150, 167, 182, 239, 258, 317], "q = (0, 0, 1)": [56, 61, 72, 85, 95, 105, 108, 137, 144, 145, 174, 189, 258, 278, 319], "q = (0, 1/2, 1/2)": [65, 74, 87, 95, 122, 126, 126, 128, 129, 133, 161, 171, 253, 298, 322]}, "dispersion_cm-1": {"(ζ, 0, 0)": {"ζ = 0": [0, 0, 0, 104, 109, 109, 132, 139, 141, 145, 146, 192, 249, 267, 321], "ζ = 1/4*": [41, 57, 87, 96, 107, 118, 121, 124, 142, 143, 160, 182, 250, 255, 316], "ζ = 1/2": [61, 81, 84, 86, 110, 110, 123, 126, 133, 143, 168, 187, 242, 252, 313], "ζ = 3/4*": [46, 68, 90, 92, 96, 113, 123, 126, 145, 153, 167, 193, 245, 256, 318], "ζ = 1": [56, 61, 72, 85, 95, 105, 108, 137, 144, 145, 174, 189, 258, 278, 319]}, "(0, ζ, 0)": {"ζ = 0": [0, 0, 0, 104, 109, 109, 132, 139, 141, 145, 146, 192, 249, 267, 321], "ζ = 1/4*": [22, 29, 80, 105, 115, 120, 130, 131, 135, 138, 140, 187, 251, 283, 322], "ζ = 1/2": [43, 63, 100, 105, 108, 123, 130, 131, 133, 137, 142, 182, 254, 298, 322], "ζ = 3/4*": [54, 77, 77, 83, 99, 110, 119, 134, 138, 143, 171, 186, 256, 288, 320], "ζ = 1": [56, 61, 72, 85, 95, 105, 108, 137, 144, 145, 174, 189, 258, 278, 319]}, "(0, 0, ζ)": {"ζ = 0": [0, 0, 0, 104, 109, 109, 132, 139, 141, 145, 146, 192, 249, 267, 321], "ζ = 1/4*": [16, 26, 45, 101, 103, 106, 129, 134, 144, 150, 151, 188, 250, 268, 321], "ζ = 1/2": [33, 52, 85, 88, 95, 97, 122, 127, 141, 160, 161, 183, 253, 271, 320], "ζ = 3/4*": [49, 68, 73, 81, 95, 110, 113, 125, 138, 157, 170, 187, 256, 275, 319], "ζ = 1": [56, 61, 72, 85, 95, 105, 108, 137, 144, 145, 174, 189, 258, 278, 319]}}, "density_of_states": {"bin_width_cm-1": 20, "percent_of_modes": [0, 1, 5, 8, 9, 17, 18, 12, 7, 4, 0, 1, 9, 3, 1, 5, 2]}, "mean_frequency_cm-1": 150, "mean_frequency_by_element_cm-1": {"Y": 128, "Ru": 115, "Al": 260}, "debye_temperature_of_the_mean_frequency_K": 287, "widest_gap_cm-1": 45, "branch_groups": [{"branches": 12, "range_cm-1": [0, 193], "kinetic_energy_percent": {"Y": 49, "Ru": 49}}, {"branches": 2, "range_cm-1": [238, 298], "kinetic_energy_percent": {"Al": 89}}, {"branches": 1, "range_cm-1": [313, 322], "kinetic_energy_percent": {"Al": 92}}], "zero_point_energy_meV_per_atom": 27.8, "vibrational_free_energy_meV_per_atom": {"50 K": 27, "100 K": 22, "200 K": 1, "298 K": -32, "600 K": -176, "1000 K": -427}, "vibrational_entropy_J_per_K_mol_atoms": {"50 K": 4.4, "100 K": 13.5, "200 K": 27.4, "298 K": 36.7, "600 K": 53.6, "1000 K": 66.3}, "isochoric_heat_capacity_J_per_K_mol_atoms": {"50 K": 8.9, "100 K": 17.2, "200 K": 22.3, "298 K": 23.7, "600 K": 24.6, "1000 K": 24.8}, "isochoric_specific_heat_at_298_K_J_per_g_K": 0.291, "mean_on_site_force_constant_N_per_m": {"Y": 95, "Ru": 92, "Al": 113}, "rms_displacement_along_one_axis_at_298_K_Å": {"Y": 0.091, "Ru": 0.098, "Al": 0.092}, "rms_displacement_along_one_axis_at_0_K_Å": {"Y": 0.041, "Ru": 0.041, "Al": 0.053}, "rms_displacement_by_axis_at_298_K_Å": {"Y": {"a": 0.095, "b": 0.094, "c": 0.085}, "Ru": {"a": 0.092, "b": 0.094, "c": 0.106}, "Al": {"a": 0.084, "b": 0.1, "c": 0.092}}}, "structure": {"cell": {"a": 4.066, "b": 5.767, "c": 8.543}, "sites": [["Y", "4i", 0, 0, 0.2941], ["Ru", "4g", 0, 0.2746, 0], ["Al", "2b", 0, 0.5, 0.5]], "relaxed_in": "r²SCAN", "starting_structure": "a calculated one, made by putting other elements into a structure from the Materials Project or the Crystallography Open Database and relaxing it with the learned potential PET-OMat"}, "ground_state": {"method": "r²SCAN", "program": "dft", "energy_above_hull_meV_per_atom": 0, "magnetic_order": "none"}, "notes_on_the_results": {"notes": ["The zone's boundary is listed only where a wave doubles the cell. The softest mode there has 96% of its kinetic energy on Ru. Ru moves furthest.", "The remaining notes are on the crystal's structure and ground state.", "Learned potentials relaxed some other structures of this formula and put them higher, and DFT didn't calculate them, so one may still be lower."]}, "run_times": {"this_property": ["r²SCAN single point (5 atoms, 1,152 k-points): 11 s on 4 vCPUs (AMD EPYC).", "r²SCAN single point, 54 runs: from 12 s (5 atoms, 1,152 k-points) to 6.4 min (20 atoms, 288 k-points) on 16 vCPUs, summing to 54 min.", "phonopy, phonon spectrum and thermal properties from given force constants (5 atoms): 2 s on 4 vCPUs (AMD EPYC).", "phonopy, phonon density of states from given force constants (5 atoms): 1 s on 4 vCPUs (AMD EPYC).", "phonopy, phonon dispersion from given force constants (5 atoms): 1 s on 4 vCPUs (AMD EPYC).", "Together these used 14 vCPU-hours."]}}